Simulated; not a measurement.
{"material": "amorphous Ge₅₀Pb₅₀ oxide", "nominal_atomic_percent": {"Ge": 20.0, "O": 60.0, "Pb": 20.0}, "how_its_cells_were_made": "The learned potential PET-MAD-S 1.6 cooled 6 melts of about 100 atoms (starting temperature 3500 to 3800 K) at 77 to 84 K/ps, with its pressure corrected to DFT's, to 45% of their starting temperature, and then to 300 K in a few ps. VASP, in r²SCAN+rVV10 without spin, then relaxed each glass's atoms and volume at 0 K. Springs kept the hot anions from pairing. So fast a quench leaves more disorder than a real glass has, and the composition may really crystallise or unmix.", "cell": "Number 2 of 6. One cell's values scatter about the glass's.", "atoms_in_the_cell": {"Ge": 20, "O": 60, "Pb": 20}, "structure": {"method": "A learned potential's quench, last relaxed in r²SCAN+rVV10 by our DFT code.", "cubic_cell_side_angstrom": 11.918, "positions_angstrom": {"Ge": [[3.05, 3.9, 3.98], [8.06, 3.85, 7.26], [7.06, 2.21, 0.24], [4.84, 1.0, 10.58], [5.53, 9.91, 10.75], [5.07, 7.27, 9.45], [4.37, 6.61, 3.6], [3.61, 5.9, 6.86], [9.51, 7.58, 0.57], [2.03, 1.08, 11.81], [2.38, 6.74, 11.08], [11.53, 9.95, 6.98], [0.49, 8.42, 0.79], [11.39, 11.08, 2.14], [7.56, 1.66, 9.08], [4.34, 11.22, 5.48], [1.25, 3.03, 6.22], [11.59, 10.85, 10.98], [10.18, 2.74, 5.47], [6.14, 9.31, 3.98]], "O": [[8.26, 0.14, 8.49], [0.61, 3.05, 7.81], [6.02, 7.57, 3.74], [7.78, 9.81, 4.25], [3.34, 8.05, 3.68], [4.68, 3.29, 4.06], [11.9, 8.76, 8.24], [3.26, 11.38, 4.06], [11.87, 2.97, 5.0], [10.46, 10.97, 9.7], [7.57, 2.07, 1.88], [3.35, 7.56, 9.85], [9.9, 9.98, 6.39], [1.01, 0.05, 10.73], [5.24, 9.7, 5.44], [10.66, 11.17, 0.54], [8.9, 8.84, 1.65], [9.68, 8.05, 10.8], [11.19, 7.23, 1.13], [8.52, 6.18, 0.79], [8.62, 3.11, 8.94], [7.53, 5.35, 8.06], [3.26, 1.77, 10.61], [5.76, 1.74, 9.29], [9.28, 2.62, 4.01], [0.43, 9.27, 11.18], [0.46, 0.54, 2.4], [3.01, 0.2, 0.99], [1.15, 2.52, 0.21], [6.47, 3.83, 11.76], [0.92, 6.29, 10.24], [5.71, 8.92, 9.27], [4.94, 6.83, 7.74], [7.26, 2.19, 7.19], [5.11, 5.93, 2.09], [8.02, 1.49, 10.88], [3.22, 5.26, 11.37], [4.62, 5.91, 5.35], [2.9, 5.49, 3.26], [0.52, 9.59, 2.12], [7.05, 4.29, 5.72], [5.69, 10.19, 2.53], [5.59, 1.16, 0.23], [2.32, 7.05, 6.58], [3.31, 10.99, 6.86], [2.26, 1.6, 6.05], [4.7, 8.99, 0.02], [10.2, 10.88, 3.37], [4.53, 11.25, 10.16], [2.27, 4.32, 5.54], [0.83, 9.46, 5.74], [9.69, 4.05, 6.54], [6.0, 6.43, 10.62], [0.29, 11.53, 7.49], [7.17, 10.33, 11.19], [2.25, 2.64, 3.07], [10.11, 1.24, 6.39], [5.43, 0.64, 5.37], [3.35, 4.63, 7.99], [2.05, 7.61, 0.67]], "Pb": [[8.53, 9.85, 9.34], [1.12, 11.85, 4.79], [7.9, 10.93, 1.54], [7.68, 3.89, 3.27], [3.44, 9.82, 1.82], [5.14, 2.73, 6.35], [10.96, 6.97, 9.19], [4.36, 4.15, 0.95], [2.3, 0.57, 8.12], [6.43, 7.45, 1.04], [6.86, 6.52, 6.23], [7.93, 5.12, 10.47], [8.21, 11.88, 6.08], [10.74, 1.28, 8.59], [9.72, 8.87, 4.14], [1.35, 7.46, 4.53], [4.4, 1.14, 2.79], [1.9, 3.99, 9.65], [2.38, 8.94, 7.87], [0.16, 2.77, 2.19]]}}, "density": {"method": "The volume that VASP's r²SCAN+rVV10 gave after the learned potential's quench.", "known_error": "It was 4% from the measured density (root mean square) in 45 oxide glasses and dense films.", "g_per_cm3": 6.43}, "thermal_conductivity": {"method": "Calculated by the harmonic theory of Allen and Feldman, in r²SCAN+rVV10 without spin, by our plane-wave PAW DFT code. That relaxed the cell's atoms again at its volume, to 0.003 eV/Å, and found its force constants by perturbation theory, at 500 eV and Γ. They were interpolated to 4×4×4 wavevectors, with the long-ranged forces of the Born charges. A mode's diffusivity sums its couplings to the others by the heat flux, and we gave that sum's delta function a Gaussian's standard deviation of 0.86 meV, which is four spacings of the lower half of the modes. The modes have Bose–Einstein statistics, and the structure is frozen at every temperature. Anharmonicity, the long free paths of sound waves, any electrons' heat and a film's interfaces are left out.", "known_error": "It usually reads low, and it failed its check on films. For about 55 bulk oxide glasses at room temperature, it gave a median 0.8 of the measured value, and 0.65 to 1.1 for eight in ten. About a quarter of those were measured as diffusivities, which we multiplied by our own heat capacities. For 19 oxide and nitride films the median was 0.8 too, but that range was 0.5 to 1.6, and it predicted the changes between one laboratory's films no better than assuming none. In–Zn and In–Ga–Zn oxides read 0.45 to 0.75, and no oxide of Hf or Zr could be checked. Other temperatures are nearly unchecked, and the cold values can be much lower still, as Si₃N₄'s was at 100 K.", "at_300_k_w_per_m_k": 0.386, "along_x_y_and_z_at_300_k_w_per_m_k": [0.414, 0.352, 0.391], "by_temperature_w_per_m_k": {"100 K": 0.246, "150 K": 0.304, "200 K": 0.342, "250 K": 0.367, "300 K": 0.386, "400 K": 0.409, "500 K": 0.422, "600 K": 0.43}}, "dielectric_response": {"method": "Perturbation theory in r²SCAN+rVV10 by our DFT code, on a shifted 2×2×2 mesh, with the ions' part from the harmonic modes at Γ. One soft mode can dominate that part in a cell.", "known_error": "These weren't themselves checked against measurements. In 356 oxide cells both constants were a median 2% above those of a method in VASP, whose static constant erred by about 25% against measured oxides. That one was 1.6 to 1.8 times too high for five of nine films with much La or Zr, and only 0.4 to 0.6 of the four highest measured constants, those of Nb₂O₅, SrTa₂O₆, LaLuO₃ and a bismuth borate.", "electronic_dielectric_constant": 3.88, "static_dielectric_constant": 18.4, "mean_born_charges_e": {"Ge": 3.37, "O": -2.1, "Pb": 2.93}}, "run_times": ["r²SCAN+rVV10 relaxation, perturbation theory with a field and Allen–Feldman sums in our DFT code (100 atoms): 932 s on 16 vCPUs (AMD EPYC)."]}